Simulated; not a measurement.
{"formula": "KYP2O7", "space_group": "P2_1/c", "property": "effective masses", "method": {"name": "r²SCAN without spin–orbit coupling or phonons, as the bare bands' conductivity masses, averaged over each edge's carriers at 300 K", "program": "The DFT code and BoltzTraP2 26.3.1", "known_error": "We have no test on bands as narrow as its holes', whose masses depend strongly on the functional, and whose real carriers often hop as small polarons, while in our tests the electrons' masses of 12 semiconductors were 8% off HSE06's."}, "notes": ["A carrier's mass is the harmonic mean over directions.", "The distance to the next band is the least at one k-point, among the states within 0.1 eV of the edge.", "Coordinates of k are in the reciprocal axes of the conventional cell.", "The remaining notes are on the crystal's structure and ground state.", "The gap in r²SCAN is typically 20 to 30% too narrow, by our tests."], "structure": {"cell": {"a": 7.596, "b": 10.992, "c": 8.632, "beta": 107.6}, "sites": [["K", "4e", 0.1715, 0.1799, 0.0739], ["Y", "4e", 0.231, 0.5933, 0.2502], ["P", "4e", 0.1278, 0.6052, 0.8088], ["P", "4e", 0.4448, 0.6455, 0.6937], ["O", "4e", 0.0128, 0.5042, 0.7052], ["O", "4e", 0.0676, 0.7302, 0.7348], ["O", "4e", 0.128, 0.5982, 0.983], ["O", "4e", 0.334, 0.6152, 0.5205], ["O", "4e", 0.3376, 0.582, 0.8093], ["O", "4e", 0.365, 0.0876, 0.7553], ["O", "4e", 0.4584, 0.7196, 0.2341]], "relaxed_in": "r²SCAN", "starting_structure": "a calculated one from the Materials Project"}, "values": {"electron_mass_mₑ": 0.57, "electron_masses_by_direction_mₑ": {"at 15° from [10−1]": 0.54, "along b": 0.56, "at 7° from [101]": 0.61}, "electron_density_of_states_mass_mₑ": 0.56, "effective_density_of_conduction_states_at_300_K_per_cm3": 1.1e+19, "conduction_bottom_at": "Γ", "distance_to_the_next_conduction_band_eV": 0.91, "hole_mass_mₑ": 5.5, "hole_masses_by_direction_mₑ": {"normal to the ab plane": 3.0, "along b": 7.0, "along a": 13}, "hole_density_of_states_mass_mₑ": 5.4, "effective_density_of_valence_states_at_300_K_per_cm3": 3.1e+20, "valence_top_at": "zone-boundary point k = (0.5, 0, 0)", "distance_to_the_next_valence_band_eV": 0.0}, "ground_state": {"method": "r²SCAN", "program": "dft", "energy_above_hull_meV_per_atom": 10, "magnetic_order": "none"}, "run_times": {"this_property": ["r²SCAN single point with band energies, 5 runs (44 atoms, 20 k-points): from 18 s (bands at 32 k-points) to 2.1 min (bands at 320 k-points) on 16 vCPUs (AMD EPYC), summing to 6.3 min.", "BoltzTraP2, band interpolation and Boltzmann transport (44 atoms, 11 bands, 364 irreducible k-points): 6 s on 4 vCPUs (AMD EPYC).", "Together these used 1.7 vCPU-hours."]}}